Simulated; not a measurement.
{"formula": "Ca2FeAl2HSi4BO16", "space_group": "P-1", "property": "magnetic ground state among collinear orders", "method": {"name": "r²SCAN+U (U = 2.5 eV on Fe)", "program": "dft", "known_error": "On oxides and halides with a U in our tests, it told rightly whether a magnet has a net moment or is an antiferromagnet in 158 of 184, missed measured ordered moments by 0.3 μB on average, and gave an order to 10 of 11 that really have none. Its competing phases and elements may have used any of our builds. Put on one zero, their energies agreed within 0.13 meV per atom in nine of ten, but about one magnetic run in fifty ended in another state."}, "notes": ["The moments are spins alone, and a site's is that within a sphere whose radius is about 0.4 of its atom's shortest bond.", "A label such as O7 counts that element's sites, in the structure's order.", "In our tests on oxides, the gap in r²SCAN with a U missed measured ones by 0.5 eV on average, and was about as often too wide as too narrow."], "caution": "Some of these results are doubtful; see the notes after them.", "structure": {"cell": {"a": 7.13, "b": 8.982, "c": 9.213, "alpha": 88.33, "beta": 77.4, "gamma": 81.71}, "sites": [["Ca", "2i", 0.185, 0.4178, 0.0991], ["Ca", "2i", 0.2505, 0.8937, 0.6525], ["Fe", "2i", 0.2328, 0.611, 0.4102], ["Al", "2i", 0.0529, 0.2461, 0.8008], ["Al", "2i", 0.3518, 0.0783, 0.9354], ["H", "2i", 0.0089, 0.8769, 0.9578], ["Si", "2i", 0.2075, 0.2659, 0.4503], ["Si", "2i", 0.2188, 0.9774, 0.2749], ["Si", "2i", 0.3042, 0.5103, 0.7438], ["Si", "2i", 0.3588, 0.7302, 0.9802], ["B", "2i", 0.4622, 0.2111, 0.6337], ["O", "2i", 0.0219, 0.9343, 0.2423], ["O", "2i", 0.0508, 0.3108, 0.6041], ["O", "2i", 0.0964, 0.1779, 0.9948], ["O", "2i", 0.1257, 0.4334, 0.8438], ["O", "2i", 0.1308, 0.131, 0.3723], ["O", "2i", 0.2047, 0.677, 0.1232], ["O", "2i", 0.227, 0.4036, 0.3384], ["O", "2i", 0.2365, 0.6382, 0.6332], ["O", "2i", 0.2788, 0.884, 0.8996], ["O", "2i", 0.3246, 0.1458, 0.7456], ["O", "2i", 0.3284, 0.8598, 0.3817], ["O", "2i", 0.3804, 0.0051, 0.1275], ["O", "2i", 0.401, 0.586, 0.8648], ["O", "2i", 0.4168, 0.1887, 0.4869], ["O", "2i", 0.4365, 0.255, 0.9804], ["O", "2i", 0.4682, 0.3746, 0.657]], "relaxed_in": "r²SCAN+U (U = 2.5 eV on Fe)", "starting_structure": "a calculated one from the Materials Project"}, "values": {"magnetic_order": "ferromagnetic", "kind_of_order_is_decided_in_this_method": false, "net_moment_μB_per_formula_unit": 4.0, "magnetisation_T": 0.16, "site_moments_μB": {"Fe": 3.4, "O7": 0.03}, "list_of_orders": [{"order": "spins opposed in none of the Fe–Fe pairs at 4.13 Å, all at 4.65 Å, all at 7.36 Å and all at 7.86 Å", "energy_meV_per_magnetic_atom": 0.0}, {"order": "spins opposed in none of the Fe–Fe pairs at 4.13 Å, all at 4.65 Å, none at 7.36 Å and all at 7.86 Å", "energy_meV_per_magnetic_atom": 0.0}, {"order": "spins opposed in none of the Fe–Fe pairs at 4.13 Å, all at 4.65 Å, all at 7.36 Å and none at 7.86 Å", "energy_meV_per_magnetic_atom": 0.0}, {"order": "spins opposed in none of the Fe–Fe pairs at 4.13 Å, all at 4.65 Å, none at 7.36 Å and none at 7.86 Å", "energy_meV_per_magnetic_atom": 0.0}, {"order": "parallel spins", "energy_meV_per_magnetic_atom": 0}, {"order": "spins opposed in all of the Fe–Fe pairs at 4.13 Å, none at 4.65 Å, none at 7.36 Å and none at 7.86 Å", "energy_meV_per_magnetic_atom": 0.1}]}, "ground_state": {"method": "r²SCAN+U", "program": "dft", "energy_above_hull_meV_per_atom": 0}, "notes_on_the_results": {"notes": ["By their coarse meshes of k-points, the list's energies can be several meV off.", "The lowest orders that were compared lie within 1 meV per magnetic atom of each other, so in this method the crystal would order only below about 10 K, if at all, unless other pairs of spins couple more strongly.", "The magnetic order is undecided, since the lowest states are too close to rank with confidence. One of them has opposed spins and no net moment, and the values are for another.", "This is the lowest state found from 17 collinear starts. The list's distances and energies, per Fe, are from rougher runs with fewer k-points, on the structure relaxed from parallel spins. The gap depends on the order: in r²SCAN+U and on the same k-points, another state, with opposed spins and no net moment, has a gap that is 0.05 eV wider. The list leaves out further states, from 0.0 up.", "The electrons with a U may settle in several states, and this is the lowest that a search found in this cell."]}}